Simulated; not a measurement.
{"formula": "Al5C3N", "space_group": "P6_3mc", "property": "Seebeck coefficient against doping and temperature", "of": {"carriers": "holes"}, "method": {"name": "Boltzmann equation at a constant relaxation time, on HSE06's bands with spin–orbit coupling, as our own script fitted them to its levels and r²SCAN's", "program": "The DFT code and BoltzTraP2 26.3.1", "known_error": "In our only tests with gaps over 1 eV in r²SCAN, on three oxides and TiCoSb, whose gaps reach 2.2 eV, it fell short of all 14 measured coefficients, typically by a third. Our checks add no k-points between the lines that a note describes, so a value can occasionally be off by several times what they show, above all where many bands cross near an edge, as in a supercell."}, "notes": ["Each mass is that of one parabolic band with as many holes and the same conductivity or Seebeck coefficient.", "While one sign of carrier conducts, the coefficient depends on how the relaxation time changes with energy, and not on its length. The second set of values has scattering in proportion to the density of states, which in doped crystals missed measurements by more, nearly always falling short, and sometimes had the wrong sign.", "The highest power factor is sought among the dopings of 10¹⁷ to 10²¹ per cm³ that give the coefficient the carriers' own sign, and leave the Fermi level within 0.5 eV of the gap.", "Doping only moves the Fermi level in the static crystal's bands, which is crude at 10²¹ per cm³. Phonon drag and polarons are left out, and whether the crystal can be so doped or so heated isn't calculated.", "The remaining notes are on the crystal's structure and ground state.", "A real form can lie above another if it is made at high pressure or temperature. DFT can also misrank two forms, as r²SCAN puts rutile above anatase, and hcp Co above bcc.", "The gap in r²SCAN is typically 20 to 30% too narrow, by our tests."], "caution": "Some of these results are doubtful; see the notes after them.", "values": {"net_doping_per_cm3": [1e+18, 1e+19, 1e+20, 1e+21], "seebeck_coefficient_microvolt_per_K": {"300 K": [668, 470, 270, 73], "600 K": [719, 521, 322, 120], "900 K": [749, 551, 352, 151]}, "seebeck_coefficient_with_scattering_by_density_of_states_microvolt_per_K": {"300 K": [674, 475, 276, 77], "600 K": [724, 526, 326, 121], "900 K": [748, 552, 352, 148]}, "seebeck_coefficient_by_axis_microvolt_per_K": {"a": {"300 K": [668, 470, 270, 73], "600 K": [719, 521, 322, 120], "900 K": [749, 551, 352, 151]}, "c": {"300 K": [null, null, null, null], "600 K": [null, null, null, null], "900 K": [null, null, null, null]}}, "conductivity_over_relaxation_time_1e18_per_ohm_m_s": {"300 K": [0.014, 0.14, 1.4, 17], "600 K": [0.015, 0.15, 1.6, 17], "900 K": [0.016, 0.16, 1.6, 17]}, "conductivity_over_relaxation_time_by_axis_1e18_per_ohm_m_s": {"a": {"300 K": [0.021, 0.21, 2.1, 25], "600 K": [0.023, 0.23, 2.3, 25], "900 K": [0.024, 0.24, 2.5, 26]}, "c": {"300 K": [null, null, null, null], "600 K": [null, null, null, null], "900 K": [null, null, null, null]}}, "undoped_seebeck_coefficient_microvolt_per_K": {"900 K": -612}, "undoped_seebeck_coefficient_with_scattering_by_density_of_states_microvolt_per_K": {"900 K": -855}, "undoped_seebeck_coefficient_by_axis_microvolt_per_K": {"a": {"900 K": -580}, "c": {"900 K": null}}, "undoped_conductivity_over_relaxation_time_1e18_per_ohm_m_s": {"900 K": 0.00073}, "undoped_conductivity_over_relaxation_time_by_axis_1e18_per_ohm_m_s": {"a": {"900 K": 0.001}, "c": {"900 K": null}}, "undoped_carriers_of_each_sign_per_cm3": {"900 K": 8700000000000000.0}, "fermi_level_below_the_valence_band_top_eV": {"300 K": [-0.14, -0.08, -0.02, 0.11], "600 K": [-0.32, -0.2, -0.08, 0.1], "900 K": [-0.51, -0.33, -0.15, 0.09]}, "conductivity_mass_in_electron_masses": {"300 K": [2.0, 2.0, 2.0, 1.7], "600 K": [1.8, 1.8, 1.8, 1.7], "900 K": [1.7, 1.7, 1.7, 1.6]}, "seebeck_mass_in_electron_masses": {"300 K": [3.9, 3.9, 3.7, 2.5], "600 K": [2.9, 2.9, 2.8, 2.3], "900 K": [2.4, 2.4, 2.4, 2.1]}, "highest_power_factor_over_relaxation_time_1e10_W_per_m_K2_s": {"300 K": 13, "600 K": 27, "900 K": 40}, "doping_at_that_power_factor_per_cm3": {"300 K": 3e+20, "600 K": 6e+20, "900 K": 8e+20}, "seebeck_coefficient_at_that_power_factor_microvolt_per_K": {"300 K": 166, "600 K": 167, "900 K": 168}, "gap_of_these_bands_eV": 1.62}, "structure": {"cell": {"a": 3.289, "c": 21.682}, "sites": [["Al", "2a", 0, 0, 0], ["Al", "2a", 0, 0, 0.1883], ["Al", "2b", "1/3", "2/3", 0.0846], ["Al", "2b", "1/3", "2/3", 0.3028], ["Al", "2b", "1/3", "2/3", 0.8946], ["C", "2a", 0, 0, 0.0985], ["C", "2a", 0, 0, 0.3455], ["C", "2b", "1/3", "2/3", 0.9817], ["N", "2b", "1/3", "2/3", 0.218]], "relaxed_in": "r²SCAN", "starting_structure": "a measured one from the Crystallography Open Database"}, "ground_state": {"method": "r²SCAN", "program": "dft", "energy_above_hull_meV_per_atom": 55, "magnetic_order": "none"}, "notes_on_the_results": {"notes": ["The bands are r²SCAN's, corrected by a fit to HSE06's own levels at 45 k-points. Near the edges the fit misses a point that is left out of it by about 1 meV, on average.", "The bands have a gap of 1.62 eV, against a gap of 1.15 eV in r²SCAN with spin–orbit coupling.", "The sums count the calculated bands' states within 1.2 eV of the band edges, with BoltzTraP2's limit on the Fermi function's argument (fd._FD_XMAX) set to 60. For the second set, our script finds the mean squared velocity at each energy in bins of 0.005 meV, on up to eight randomly shifted k-meshes.", "BoltzTraP2 interpolated the bands from 255 k-points that symmetry leaves distinct, and misses further points near the edges by about 1 meV. The crystal's lattice planes lie up to 21.7 Å apart, so each k-point near a band edge was put on a line of 16 across the zone, at right angles to those planes. As a check, the sums were repeated with lines of half as many, and with a Fourier series that is smoother from one line to the next, each time with other random shifts. That changes the given tables of Seebeck coefficients and conductivities by 5% or less, with a coefficient's size taken as at least 86 μV/K and at most 500. Any that it changes by over 5%, or doesn't give, is null, as is an axis's coefficient wherever its conductivity is. So is any mass or power factor that rests on one, or itself changes by over 10%, or whose best doping isn't settled. The values along an axis are null wherever it conducts under 2% as well as the best, since the fit's errors of a few meV can exceed the bands' own dispersion along it.", "The undoped values hang on the gap, and the coefficient above all on the assumption that electrons and holes have the same relaxation time. At 900 K they hold only for a perfect crystal, since a real one's defects can outnumber so few carriers. At 300 and 600 K so few carriers cross the gap that they aren't given.", "The values without an axis are for grains of all orientations side by side. It can conduct under 5% as well along c as it does at best, so the coefficient there is of little use.", "The remaining notes are on the crystal's structure and ground state.", "Another structure of this formula, one from the Materials Project in space group P6_3/mmc, lies 9 meV per atom below the crystal."]}, "run_times": {"this_property": ["r²SCAN+SOC single point with band energies, 5 runs (18 atoms, 98 k-points): from 9 s (bands at 7 k-points) to 59 s (bands at 159 k-points) on 16 vCPUs, summing to 2.1 min.", "Gaussian-process model of a hybrid's correction to the bands, 3 runs: 1 to 2 s each on 4 vCPUs (AMD EPYC), summing to 5 s.", "HSE06+SOC single point with band energies, 2 runs (18 atoms, 36 k-points, light settings): 2.0 min (bands at 17 k-points) and 3.5 min (bands at 21 k-points) on 16 vCPUs (AMD EPYC).", "BoltzTraP2, band interpolation and Boltzmann transport, 3 runs (18 atoms, 22 bands): from 22 s (147 irreducible k-points) to 1.9 min (255 irreducible k-points) on 4 vCPUs (AMD EPYC), summing to 3.2 min.", "Together these used 2.2 vCPU-hours."]}}